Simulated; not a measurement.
{"material": "amorphous Si₅₉Al₂₄Ba₁₇ oxide", "nominal_atomic_percent": {"Al": 8.86, "Ba": 6.27, "O": 63.1, "Si": 21.77}, "how_its_cells_were_made": "The learned potential PET-MAD-S 1.6 cooled 6 melts of about 100 atoms (starting temperature 4200 to 4400 K) at 93 to 97 K/ps, with its pressure corrected to DFT's, to 45% of their starting temperature, and then to 300 K in a few ps. VASP, in r²SCAN+rVV10 without spin, then relaxed each glass's atoms and volume at 0 K. Springs kept the hot anions from pairing. So fast a quench leaves more disorder than a real glass has, and the composition may really crystallise or unmix.", "cell": "Number 2 of 6. One cell's values scatter about the glass's.", "atoms_in_the_cell": {"Al": 10, "Ba": 6, "O": 63, "Si": 21}, "structure": {"method": "A learned potential's quench, last relaxed in r²SCAN+rVV10 by our DFT code.", "cubic_cell_side_angstrom": 11.315, "positions_angstrom": {"Al": [[6.16, 0.84, 0.48], [10.92, 10.13, 0.63], [1.43, 10.61, 6.09], [5.74, 8.22, 7.74], [3.94, 2.62, 4.36], [1.71, 4.96, 0.35], [4.1, 7.75, 2.05], [8.44, 5.57, 11.18], [7.11, 9.94, 6.34], [5.6, 7.05, 4.98]], "Ba": [[3.07, 11.18, 2.36], [10.24, 0.69, 8.06], [11.21, 6.87, 8.08], [1.36, 6.5, 3.84], [5.95, 1.99, 8.11], [8.58, 5.77, 3.67]], "O": [[8.81, 10.18, 6.17], [8.54, 2.61, 8.56], [9.76, 7.63, 6.11], [6.15, 4.65, 8.15], [1.0, 11.22, 4.5], [5.94, 6.3, 3.36], [3.1, 3.94, 0.25], [6.8, 10.53, 3.9], [9.73, 0.37, 3.65], [8.87, 7.07, 0.65], [0.57, 8.97, 11.12], [2.72, 2.43, 3.1], [10.88, 3.85, 8.07], [2.82, 8.03, 10.35], [6.25, 0.04, 10.16], [5.32, 4.23, 1.63], [4.08, 7.85, 7.52], [8.64, 5.02, 7.35], [4.49, 6.15, 9.68], [5.33, 3.65, 10.3], [7.51, 1.84, 0.84], [4.54, 4.22, 4.16], [1.1, 4.86, 9.99], [3.58, 2.3, 6.08], [1.54, 0.8, 7.05], [6.11, 0.08, 6.19], [4.88, 8.95, 3.07], [3.58, 6.1, 2.45], [8.81, 2.8, 2.99], [5.24, 8.77, 9.58], [11.27, 9.82, 6.75], [10.85, 0.2, 10.88], [6.86, 5.76, 10.56], [10.55, 9.3, 4.24], [10.04, 2.5, 0.65], [0.17, 2.51, 3.46], [2.12, 3.13, 8.16], [10.81, 4.85, 4.59], [9.39, 4.95, 9.86], [6.66, 5.83, 5.77], [9.38, 9.65, 1.09], [0.42, 2.29, 9.93], [2.59, 8.62, 1.63], [8.4, 4.44, 1.19], [6.22, 8.48, 5.94], [4.68, 1.78, 0.62], [9.9, 2.4, 5.4], [3.86, 7.23, 5.02], [5.82, 10.78, 1.48], [7.55, 1.57, 4.77], [1.18, 1.74, 1.12], [2.76, 9.53, 5.95], [1.06, 4.3, 1.85], [6.84, 9.76, 8.14], [0.36, 10.57, 2.14], [1.68, 7.14, 6.4], [1.14, 3.15, 5.78], [7.57, 9.07, 10.69], [1.32, 6.6, 0.71], [7.29, 8.61, 2.08], [4.96, 7.64, 0.56], [5.0, 1.25, 3.98], [6.98, 7.05, 8.11]], "Si": [[0.86, 3.59, 9.07], [11.26, 1.67, 0.04], [4.37, 7.6, 10.4], [1.33, 2.81, 2.37], [10.06, 9.15, 5.82], [1.78, 8.07, 0.31], [2.12, 2.3, 6.75], [7.15, 5.69, 7.3], [11.17, 3.32, 4.84], [6.22, 9.7, 2.6], [11.06, 10.73, 3.61], [4.57, 3.39, 0.44], [6.28, 0.57, 4.66], [5.73, 5.12, 9.69], [8.28, 8.56, 0.77], [6.52, 9.82, 9.76], [9.04, 1.73, 4.17], [4.85, 5.16, 2.89], [3.06, 7.95, 6.27], [9.27, 4.04, 8.53], [8.63, 2.86, 1.36]]}}, "density": {"method": "The volume that VASP's r²SCAN+rVV10 gave after the learned potential's quench.", "known_error": "It was 4% from the measured density (root mean square) in 45 oxide glasses and dense films.", "g_per_cm3": 3.09}, "thermal_conductivity": {"method": "Calculated by the harmonic theory of Allen and Feldman, in r²SCAN+rVV10 without spin, by our plane-wave PAW DFT code. That relaxed the cell's atoms again at its volume, to 0.003 eV/Å, and found its force constants by perturbation theory, at 500 eV and Γ. They were interpolated to 4×4×4 wavevectors, with the long-ranged forces of the Born charges. A mode's diffusivity sums its couplings to the others by the heat flux, and we gave that sum's delta function a Gaussian's standard deviation of 1.4 meV, which is four spacings of the lower half of the modes. The modes have Bose–Einstein statistics, and the structure is frozen at every temperature. Anharmonicity, the long free paths of sound waves, any electrons' heat and a film's interfaces are left out.", "known_error": "It usually reads low, and it failed its check on films. For about 55 bulk oxide glasses at room temperature, it gave a median 0.8 of the measured value, and 0.65 to 1.1 for eight in ten. About a quarter of those were measured as diffusivities, which we multiplied by our own heat capacities. For 19 oxide and nitride films the median was 0.8 too, but that range was 0.5 to 1.6, and it predicted the changes between one laboratory's films no better than assuming none. In–Zn and In–Ga–Zn oxides read 0.45 to 0.75, and no oxide of Hf or Zr could be checked. Other temperatures are nearly unchecked, and the cold values can be much lower still, as Si₃N₄'s was at 100 K.", "at_300_k_w_per_m_k": 0.774, "along_x_y_and_z_at_300_k_w_per_m_k": [0.76, 0.821, 0.742], "by_temperature_w_per_m_k": {"100 K": 0.385, "150 K": 0.536, "200 K": 0.641, "250 K": 0.717, "300 K": 0.774, "400 K": 0.852, "500 K": 0.9, "600 K": 0.932}}, "dielectric_response": {"method": "Perturbation theory in r²SCAN+rVV10 by our DFT code, on a shifted 2×2×2 mesh, with the ions' part from the harmonic modes at Γ. One soft mode can dominate that part in a cell.", "known_error": "These weren't themselves checked against measurements. In 356 oxide cells both constants were a median 2% above those of a method in VASP, whose static constant erred by about 25% against measured oxides. That one was 1.6 to 1.8 times too high for five of nine films with much La or Zr, and only 0.4 to 0.6 of the four highest measured constants, those of Nb₂O₅, SrTa₂O₆, LaLuO₃ and a bismuth borate.", "electronic_dielectric_constant": 2.46, "static_dielectric_constant": 7.33, "mean_born_charges_e": {"Al": 2.69, "Ba": 2.62, "O": -1.71, "Si": 3.1}}, "run_times": ["r²SCAN+rVV10 relaxation, perturbation theory with a field and Allen–Feldman sums in our DFT code (100 atoms): 463 s on 16 vCPUs (AMD EPYC)."]}